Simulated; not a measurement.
{"formula": "Cr2Pt9Ge", "space_group": "P4/mmm", "property": "magnetic ground state among collinear orders", "method": {"name": "r²SCAN", "program": "dft", "known_error": "On metals of V to Ni other than oxides and halides in our tests, it told rightly whether a magnet has a net moment or is an antiferromagnet in 82 of 96, made strong magnets' net moments 14% too large on average, and gave moments to 13 of 22 that have no magnetic order. Its competing phases and elements may have used any of our builds. Put on one zero, their energies agreed within 0.13 meV per atom in nine of ten, but about one magnetic run in fifty ended in another state."}, "notes": ["The moments are spins alone, and a site's is that within a sphere whose radius is about 0.4 of its atom's shortest bond.", "A label such as Pt1 counts that element's sites, in the structure's order.", "The values with spin–orbit coupling rest on a further run, with no atom moved and the spins started along c. All the others leave it out.", "The polarisation is averaged over about 0.1 eV.", "Moments that are too large can reverse the polarisation's sign, as they do in iron.", "r²SCAN puts the magnetic metals Cr, Fe and Co too low in energy beside many of their compounds, so one that has been made can seem unstable, most of all where that element is among its competing phases.", "In our tests r²SCAN made most magnetic metals' net moments too large, a few by over half. A weak moment can be several times too large, and even a large one may not be real."], "caution": "Some of these results are doubtful; see the notes after them.", "structure": {"cell": {"a": 3.908, "c": 11.739}, "sites": [["Cr", "2g", 0, 0, 0.3374], ["Pt", "1c", 0.5, 0.5, 0], ["Pt", "2e", 0, 0.5, 0.5], ["Pt", "2h", 0.5, 0.5, 0.3333], ["Pt", "4i", 0, 0.5, 0.1685], ["Ge", "1a", 0, 0, 0]], "relaxed_in": "r²SCAN", "starting_structure": "a calculated one from the Alexandria database"}, "values": {"magnetic_order": "ferromagnetic", "kind_of_order_is_decided_in_this_method": false, "net_moment_μB_per_formula_unit": 6.29, "magnetisation_T": 0.41, "site_moments_μB": {"Cr": 3.14, "Pt1": -0.04, "Pt2": -0.03}, "spin_polarisation_at_fermi_level_percent": 39, "with_spin_orbit": {"sizes_of_spin_moments_μB": {"Cr": 3.14}, "net_spin_moment_μB_per_formula_unit": 6.35}, "without_it_on_the_same_k_points": {"sizes_of_spin_moments_μB": {"Cr": 3.15}, "net_spin_moment_μB_per_formula_unit": 6.56}, "list_of_orders": [{"order": "spins opposed in none of the Cr–Cr pairs at 3.82 Å, none at 3.91 Å and all at 7.92 Å", "energy_meV_per_magnetic_atom": -0.8}, {"order": "parallel spins", "energy_meV_per_magnetic_atom": 0}, {"order": "spins opposed in none of the Cr–Cr pairs at 3.82 Å, 1/4 at 3.91 Å and none at 7.92 Å", "energy_meV_per_magnetic_atom": 36}, {"order": "spins opposed in all of the Cr–Cr pairs at 3.82 Å, all at 3.91 Å and none at 7.92 Å", "energy_meV_per_magnetic_atom": 57}]}, "ground_state": {"method": "r²SCAN", "program": "dft", "energy_above_hull_meV_per_atom": 40}, "notes_on_the_results": {"notes": ["By their coarse meshes of k-points, the list's energies can be several meV off.", "The magnetic order is undecided, since the lowest states are too close to rank with confidence. One of them has opposed spins and no net moment, and the values are for another.", "This is the lowest state found from 13 collinear starts. The list's distances and energies, per Cr, are from rougher runs with fewer k-points, on the structure relaxed from parallel spins. With the full k-points, and relaxed only where that promised a gain, the best other state lies 1.8 meV per Cr higher. The list leaves out further states, from +62 up."]}}